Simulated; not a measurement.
{"formula": "Cr5CoIr6", "space_group": "Immm", "property": "plasma frequency and Fermi velocity", "method": {"name": "r²SCAN", "program": "The DFT code and BoltzTraP2 26.3.1", "known_error": "In our tests on 28 metals, its plasma frequencies missed the measured ones by 13% in the median and were mostly too high, most of all in the magnets Fe and FeSn, at 1.7 and 2.6 times the measured."}, "notes": ["BoltzTraP2 interpolated the bands from 5304 irreducible k-points. The sums over the Fermi surface are at 300 K, without spin–orbit coupling. The plasma frequency is Drude's, unscreened. All electrons are taken to have one mean free path λ, which isn't calculated. Correlations that make electrons heavier are left out.", "These are the figures of the magnetic order that is given, and can change much with that order.", "The remaining notes are on the crystal's structure and ground state.", "r²SCAN puts the magnetic metals Cr, Fe and Co too low in energy beside many of their compounds, so one that has been made can seem unstable, most of all where that element is among its competing phases.", "r²SCAN can give a metal moments that are too large, or that the real one lacks, and can choose the wrong order.", "r²SCAN's large moments on Cr made several metals' volumes over 5% too large in our tests."], "structure": {"cell": {"a": 3.822, "b": 7.34, "c": 11.468}, "sites": [["Cr", "2a", 0, 0, 0], ["Cr", "4i", 0, 0, 0.3311], ["Cr", "4j", 0.5, 0, 0.1625], ["Co", "2d", 0.5, 0, 0.5], ["Ir", "4h", 0, 0.2414, 0.5], ["Ir", "8l", 0, 0.2549, 0.1651]], "relaxed_in": "r²SCAN", "starting_structure": "a calculated one from the Alexandria database"}, "values": {"plasma_frequency_eV": 3.38, "rms_fermi_velocity_1e5_m_per_s": 2.75, "resistivity_times_mean_free_path_1e-16_ohm_m2": 13.0, "lowest_plasma_frequency_eV": 2.79, "highest_plasma_frequency_eV": 4.24, "resistivity_times_mean_free_path_along_best_axis_1e-16_ohm_m2": 8.45, "resistivity_times_mean_free_path_along_worst_axis_1e-16_ohm_m2": 20.3}, "ground_state": {"method": "r²SCAN", "program": "dft", "energy_above_hull_meV_per_atom": 12, "magnetic_order": "antiferromagnetic"}, "notes_on_the_results": {"notes": ["The plasma frequency is 4.24 eV along a, 2.93 along b and 2.79 along c, with a root mean square of 3.38. On their own k-mesh, these sums have 0.78 states per eV and atom at the Fermi level.", "The resistivity times λ is 8.45 × 10⁻¹⁶ Ω m² along a, 15.9 along b and 20.3 along c, with a harmonic mean of 13.0."]}, "run_times": {"this_property": ["r²SCAN single point with band energies, 48 runs (24 atoms, 270 k-points, spin-polarised): from 59 s (bands at 160 k-points) to 6.9 min (bands at 250 k-points) on 16 vCPUs, summing to 97 min.", "BoltzTraP2, band interpolation and Boltzmann transport, 5 runs (24 atoms): from 6 s (46 bands, 300 irreducible k-points) to 35 s (46 bands, 1,998 irreducible k-points) on 4 vCPUs, summing to 66 s.", "BoltzTraP2, band interpolation and Boltzmann transport (24 atoms, 46 bands, 5,304 irreducible k-points): 1.8 min on 32 vCPUs (AMD EPYC).", "Together these used 27 vCPU-hours."]}}